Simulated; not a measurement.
{"formula": "Te3Br", "space_group": "P-1", "property": "electric field gradients and quadrupole couplings", "method": {"name": "r²SCAN+rVV10", "program": "dft", "known_error": "In our tests on 74 crystals, 83 quadrupole couplings of various elements lay typically 10% from the measured ones, and within 25% four times in five, though small ones can be far off."}, "notes": ["The gradients are for atoms at rest. Vzz is the tensor's principal value of largest size. A coupling is the size of eQVzz/h, for the isotope's tabulated quadrupole moment Q (Stone, IAEA, INDC(NDS)-0833, 2021). A site's number counts its element's sites in the structure's order.", "Spin–orbit coupling is left out, which can move the gradients at and beside Te. In our tests it moved some heavy elements' by next to nothing, and Bi's in Bi₂Se₃ by over half.", "The remaining notes are on the crystal's structure and ground state.", "Without spin–orbit coupling, a narrow gap in r²SCAN+rVV10 of a compound of Sb, Te, Hg or Tl can be too wide as well as too narrow."], "structure": {"cell": {"a": 6.759, "b": 6.854, "c": 6.875, "alpha": 105.78, "beta": 93.8, "gamma": 103.71}, "sites": [["Te", "2i", 0.0315, 0.161, 0.4031], ["Te", "2i", 0.3255, 0.6946, 0.425], ["Te", "2i", 0.3194, 0.4764, 0.7193], ["Br", "2i", 0.3286, 0.1696, 0.9568]], "relaxed_in": "r²SCAN+rVV10", "starting_structure": "a calculated one from the Alexandria database"}, "values": {"sites": {"Te1": {"Vzz_1e21_V_per_m2": -41.2, "asymmetry": 0.69}, "Te2": {"Vzz_1e21_V_per_m2": -84.6, "asymmetry": 0.56}, "Te3": {"Vzz_1e21_V_per_m2": -60.1, "asymmetry": 0.17}, "Br": {"Vzz_1e21_V_per_m2": -21.2, "asymmetry": 0.14, "Vzz_axis": "at 87° to its shortest bond (to Te)", "isotope": "79Br", "quadrupole_coupling_size_MHz": 159, "highest_NQR_line_MHz": 79.5}}}, "ground_state": {"method": "r²SCAN+rVV10", "program": "dft", "energy_above_hull_meV_per_atom": 43, "magnetic_order": "none"}, "notes_on_the_results": {"notes": ["By Löwdin's projections, Br's p orbital along the axis of Vzz holds 1.95 electrons, and the two across it 1.76 each on average. These counts move charge from anions to cations, so they compare only between sites with like neighbours, and to about 0.03 electron. In our tests an imbalance of under 0.2 electron followed the gradient poorly."]}, "run_times": {"this_property": ["r²SCAN+rVV10 single point with electric field gradients (8 atoms, 144 k-points): 18 s on 16 vCPUs (Intel Xeon).", "r²SCAN+rVV10 single point (8 atoms, 144 k-points): 24 s on 16 vCPUs (Intel Xeon).", "Together these used 11 vCPU-minutes."]}}